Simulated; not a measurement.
{"formula": "NaTlReBr6", "space_group": "P-31c", "property": "refractive index and optical absorption", "method": {"name": "r²SCAN+rVV10 by independent particles, moved to HSE06's gap, without excitons, local fields, phonons or spin–orbit coupling", "program": "dft", "known_error": "We have no test on magnets, and in our tests on 54 other crystals with direct gaps over 1.2 eV, it missed the refractive index measured below the gap by 3% on average."}, "notes": ["Spin–orbit coupling, which is left out, may change the gap and this spectrum.", "The onsets share the error of HSE06's gap. In our one test on a magnet of a 4d or 5d metal HSE06's gap was about 2 eV wider than the measured one, and in 44 magnetic insulators of 3d metals it missed by 0.7 eV on average.", "The remaining notes are on the crystal's structure and ground state.", "Without a U, the gap in r²SCAN+rVV10 of a compound with moments on an open d shell can be several times too narrow.", "With spin–orbit coupling a gap in r²SCAN+rVV10 is usually too narrow, so it needn't be nearer the real one than the gap without.", "The magnetic orders were compared without spin–orbit coupling, which is strong on Re, and can change which is lowest.", "r²SCAN+rVV10 can choose the wrong magnetic order, or give one to a crystal that really has none."], "caution": "Some of these results are doubtful; see the notes after them.", "structure": {"cell": {"a": 7.202, "c": 13.055}, "sites": [["Na", "2c", "1/3", "2/3", 0.25], ["Tl", "2b", 0, 0, 0], ["Re", "2d", "2/3", "1/3", 0.25], ["Br", "12i", 0.0416, 0.3913, 0.6371]], "relaxed_in": "r²SCAN+rVV10", "starting_structure": "a calculated one from the Alexandria database"}, "values": {"refractive_index_at_long_wavelengths": 2.08, "electronic_permittivity": 4.35, "refractive_index_at_589_nm": 2.25, "refractive_index_at_589_nm_by_polarisation": {"across c": 2.24, "along c": 2.28}, "birefringence_at_long_wavelengths": 0.019, "birefringence_at_589_nm": 0.041, "abbe_number": null, "onset_of_direct_absorption_at_1_per_μm_eV": 2.49, "onset_above_band_gap_eV": 0.04, "onset_of_direct_absorption_at_10_per_μm_eV": 2.67, "direct_absorption_at_589_nm_per_μm": 0, "efficiency_of_an_ideal_solar_cell_0.5_μm_thick_by_direct_absorption_percent": 12.6}, "ground_state": {"method": "r²SCAN+rVV10", "program": "dft", "energy_above_hull_meV_per_atom": 60, "magnetic_order": "antiferromagnetic"}, "notes_on_the_results": {"notes": ["Every transition is moved up by 0.71 eV, which makes the least direct gap 2.45 eV, as in HSE06. That is also its band gap.", "The transition across r²SCAN+rVV10's least direct gap is weak: its Kane energy 2|p|²/m is 0.05 eV, as a mean over polarisations (0.02 across c and 0.11 along c). That is summed over the 2 transitions within about 0.03 eV of the lowest. The first transition at that point whose mean Kane energy is 1 eV or more lies 1.37 eV higher.", "The polarisations' onsets lie close together: their spread, from where one reaches 1 per μm to where all do, is 0.04 eV.", "Up to 9 eV, the mean ε₂, smoothed by 0.1 eV, has peaks of 1.7 at 2.7 eV, 4.0 at 3.9 eV, 3.5 at 5.6 eV and 5.9 at 6.8 eV.", "The mean index rises by 0.3362 from 656 to 486 nm, for an Abbe number of 3.7, which doesn't count, since the crystal absorbs at or near those wavelengths.", "Sunlight (AM1.5G) offers 6.9 mA/cm² above the band gap of 2.45 eV, of which a film 500 nm thick on a mirror, with no reflection at its front, absorbs 6.4. With only the radiative loss of a perfect absorber with that gap, a film's efficiency would be 12.6%.", "In a magnet one shift for all transitions is crude, and those within an ion's own shell, which colour many such crystals, are missing. Its magnetic order, with its orbitals, has less symmetry than the given structure, and so adds to any difference between polarisations. Domains, or warmth, would average that part out. With Tl, spin–orbit coupling could lower the edge by anything from almost nothing to about 1.2 eV, and no value from this spectrum is corrected for that. If p, d or f levels of Tl and Re form a band edge, spin–orbit coupling mixes them, which can brighten a weak or forbidden transition, though not one that parity forbids.", "The order of its spins splits polarisations that the given structure makes alike, so the spread of the onsets is unsure, and the birefringence may owe something to that order.", "The remaining notes are on the crystal's structure and ground state.", "The ground state's band edges weren't searched for again with spin–orbit coupling, so its gap with that may be too wide."]}, "run_times": {"this_property": ["HSE06 single point with band energies (36 atoms, 4 k-points, bands at 8 k-points, spin-polarised): 3.1 min on 32 vCPUs (Intel Xeon).", "r²SCAN+rVV10 single point with independent-particle optics (36 atoms, 54 k-points, 379 bands, k·p interpolation between the k-points, spin-polarised): 6.1 min on 16 vCPUs (Intel Xeon).", "r²SCAN+rVV10 single point with independent-particle optics (36 atoms, 54 k-points, 1 k-point for the optics, 90 empty bands, spin-polarised): 87 s on 16 vCPUs (Intel Xeon).", "Together these used 3.7 vCPU-hours."]}}